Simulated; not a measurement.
{"formula": "BaAl", "space_group": "R-3m", "property": "Bader charges", "method": {"name": "r²SCAN+rVV10, with Bader's analysis of the density", "program": "our DFT code", "known_error": "In our tests on over 100 crystals, our DFT code's and VASP's mean charges of an element differed by 0.01 e in the median, and by about 0.3 e at most, in perchlorates, where our DFT code's match a calculation with all the electrons."}, "notes": ["A Bader charge is not an oxidation state: in a salt it's usually smaller, and in an alloy it also counts how the atoms share the space.", "Our own script averages the atoms' charges, and gives any maximum of the density on a bond between two like atoms of a non-metal or metalloid to those atoms.", "Electrons between the atoms, as in an electride, count as an atom's unless the density has a maximum there."], "caution": "The crystal's structure or ground state is in some doubt; see the notes after the results.", "values": {"mean_charges_e": {"Ba": 0.77, "Al": -0.77}, "mean_basin_volumes_Å3": {"Ba": 51.8, "Al": 31.9}}, "structure": {"cell": {"a": 4.57, "c": 27.737}, "sites": [["Ba", "6c", 0, 0, 0.0878], ["Al", "6c", 0, 0, 0.3332]], "relaxed_in": "r²SCAN+rVV10", "starting_structure": "a calculated one from the Alexandria database"}, "ground_state": {"method": "r²SCAN+rVV10", "program": "our DFT code", "energy_above_hull_meV_per_atom": 28, "magnetic_order": "none"}, "notes_on_the_results": {"notes": ["The remaining notes are on the crystal's structure and ground state.", "Learned potentials relaxed some other structures of this formula and put them higher, and DFT didn't calculate them, so one may still be lower."]}, "run_times": {"this_property": ["Our DFT code, r²SCAN+rVV10 single point with Bader charges (4 atoms, 1,350 k-points): 19 s on 4 vCPUs (Intel Xeon)."]}}